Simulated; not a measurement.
{"formula": "Ba3Sb2O6", "space_group": "P-1", "property": "band gap under pressure", "method": {"name": "r²SCAN, from cells of slightly less and more volume with the shape and atoms relaxed, at 0 K", "program": "dft", "known_error": "In our tests of r²SCAN on nine mostly stiff crystals without moments, the gap's dE/d ln V was on average 1.0 eV from the measured one and its dE/dP 7 meV per GPa, though a soft crystal's error per GPa can be many times that."}, "notes": ["The slopes leave out spin–orbit coupling, which can change them.", "The remaining notes are on the crystal's structure and ground state.", "The gap in r²SCAN is typically 20 to 30% too narrow, by our tests."], "values": {"gap_slope_with_pressure_meV_per_GPa": -40.5, "gap_slope_with_log_volume_eV": 1.77, "least_direct_gap_slope_with_log_volume_eV": 2.56, "hydrostatic_bulk_modulus_GPa": 43.6}, "structure": {"cell": {"a": 6.166, "b": 9.799, "c": 12.159, "alpha": 105.02, "beta": 90.39, "gamma": 107.98}, "sites": [["Ba", "1a", 0, 0, 0], ["Ba", "2i", 0.1498, 0.2753, 0.7886], ["Ba", "2i", 0.2201, 0.3971, 0.2041], ["Ba", "2i", 0.3893, 0.7895, 0.4392], ["Ba", "2i", 0.4866, 0.966, 0.7996], ["Sb", "2i", 0.0453, 0.0986, 0.3777], ["Sb", "2i", 0.2387, 0.4956, 0.583], ["Sb", "2i", 0.3167, 0.6644, 0.9936], ["O", "2i", 0.0102, 0.5654, 0.3223], ["O", "2i", 0.0276, 0.1108, 0.22], ["O", "2i", 0.0664, 0.7487, 0.012], ["O", "2i", 0.2056, 0.9514, 0.3455], ["O", "2i", 0.2663, 0.0384, 0.6386], ["O", "2i", 0.3776, 0.7082, 0.6556], ["O", "2i", 0.3907, 0.68, 0.1516], ["O", "2i", 0.4353, 0.4184, 0.6584], ["O", "2i", 0.4365, 0.1616, 0.0205]], "relaxed_in": "r²SCAN", "starting_structure": "a measured one from the Crystallography Open Database"}, "ground_state": {"method": "r²SCAN", "program": "dft", "energy_above_hull_meV_per_atom": 0, "band_gap_eV": 3.17, "band_gap_with_spin_orbit_eV": 3.17, "magnetic_order": "none"}, "notes_on_the_results": {"notes": ["With 2% less and more volume (steps of 0.02 in ln V), and the shape and atoms relaxed, the pressure changes by +0.94 and −0.81 GPa, which is a bulk modulus of 43.6 GPa. Each 1% of volume changes a by 0.31%, b by 0.32% and c by 0.33%, and the angles too.", "The r²SCAN gap changes by −34 meV when squeezed and by +37 meV when stretched, so dE/d ln V is 1.77 eV and dE/dP is −40.5 meV per GPa.", "The least direct gap changes by −51 meV when squeezed and by +51 meV when stretched, so its dE/d ln V is 2.56 eV and its dE/dP is −58.6 meV per GPa."]}, "run_times": {"this_property": ["r²SCAN relaxation in a fixed cell, 9 runs (33 atoms, 72 k-points): from 39 s (1 step) to 2.1 min (7 steps) on 16 vCPUs (AMD EPYC), summing to 14 min.", "r²SCAN single point with band energies, 3 runs (33 atoms): from 23 s (16 k-points, bands at 45 k-points) to 25 s (18 k-points, bands at 46 k-points) on 16 vCPUs (AMD EPYC), summing to 72 s.", "Together these used 4.1 vCPU-hours."]}}